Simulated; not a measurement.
{"formula": "Nb3NiSi3", "space_group": "C2/m", "property": "Bader charges", "method": {"name": "r²SCAN, with Bader's analysis of the density", "program": "our DFT code", "known_error": "In our tests on over 100 crystals, our DFT code's and VASP's mean charges of an element differed by 0.01 e in the median, and by about 0.3 e at most, in perchlorates, where our DFT code's match a calculation with all the electrons."}, "notes": ["Sites are numbered by element in the order of the structure's list, and are given only where an element's atoms differ by 0.05 e or more.", "A Bader charge is not an oxidation state: in a salt it's usually smaller, and in an alloy it also counts how the atoms share the space.", "Our own script averages the atoms' charges, and gives any maximum of the density on a bond between two like atoms of a non-metal or metalloid to those atoms.", "Electrons between the atoms, as in an electride, count as an atom's unless the density has a maximum there."], "structure": {"cell": {"a": 9.554, "b": 3.642, "c": 12.456, "beta": 110.24}, "sites": [["Nb", "4i", 0.0094, 0, 0.3756], ["Nb", "4i", 0.1063, 0, 0.921], ["Nb", "4i", 0.2487, 0, 0.2259], ["Ni", "4i", 0.2679, 0, 0.6045], ["Si", "4i", 0.364, 0, 0.4581], ["Si", "4i", 0.3823, 0, 0.9242], ["Si", "4i", 0.467, 0, 0.7661]], "relaxed_in": "r²SCAN", "starting_structure": "a calculated one from the Alexandria database"}, "values": {"mean_charges_e": {"Nb": 0.99, "Ni": -0.95, "Si": -0.68}, "charges_of_unlike_sites_e": {"Nb1": 1.06, "Nb2": 0.93, "Nb3": 0.99, "Si1": -0.21, "Si2": -0.99, "Si3": -0.84}, "mean_basin_volumes_Å3": {"Nb": 14.5, "Ni": 12.9, "Si": 15.1}}, "ground_state": {"method": "r²SCAN", "program": "our DFT code", "energy_above_hull_meV_per_atom": 42, "magnetic_order": "none"}, "run_times": {"this_property": ["Our DFT code, r²SCAN single point with Bader charges (14 atoms, 432 k-points): 32 s on 16 vCPUs (AMD EPYC)."]}}